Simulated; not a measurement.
{"formula": "TaW3Mo4", "space_group": "Pmmm", "property": "orbital make-up of the electronic states", "method": {"name": "r²SCAN, with Löwdin's projections of the states", "program": "our DFT code", "known_error": "In our tests on 61 crystals, our DFT code and VASP agreed within 0.05 eV on a centre and 1 point on a share nine times in ten, but another choice of orbitals often changes a share by 10 to 60% of itself, and typically moves a centre by 0.1 eV, or by 0.3 for an early metal's d and 0.7 for a metal's p."}, "notes": ["Our DFT code projects the states on free atoms' orbitals, made orthogonal by Löwdin's method, and our own script averages over energy, so counts and shares are approximate.", "A shell's centre is the mean energy of the middle 80% of its filled states, over all its element's atoms, and its marks are the means around their 10% and 90% points. Its count includes its share of the bonds, so a formally empty shell has one too.", "Energies are from the Fermi level, and states are counted down to −17 eV. A shell may have gaps between its marks, so its centre is a mean and needn't be a level. Weight in a distant band can pull a mark far out, and the centre too.", "Densities of states are of both spins, and are converged to about 5%, except beside narrow peaks and in dips. Those at the Fermi level are averaged over about 0.1 eV, so beside a steep edge they take in its tail.", "The rest of the states lies in shells that aren't named, such as most elements' outer s, or in no orbital, as between the atoms. Most metals' empty p shells aren't projected on, so their neighbours' counts and shares take in part of that weight.", "These states are calculated without spin–orbit coupling, which would split Ta 5d and W 5d."], "structure": {"cell": {"a": 3.176, "b": 4.485, "c": 8.976}, "sites": [["Ta", "1a", 0, 0, 0], ["W", "1c", 0, 0, 0.5], ["W", "2r", 0, 0.5, 0.2511], ["Mo", "1f", 0.5, 0.5, 0], ["Mo", "1h", 0.5, 0.5, 0.5], ["Mo", "2s", 0.5, 0, 0.2547]], "relaxed_in": "r²SCAN", "starting_structure": "a calculated one from the Alexandria database"}, "values": {"filled_shells": {"Ta 5d": {"electrons_per_atom": 3.9, "centre_eV": -2.58, "lower_mark_eV": -4.7, "upper_mark_eV": -1.0}, "W 5d": {"electrons_per_atom": 4.8, "centre_eV": -2.95, "lower_mark_eV": -4.9, "upper_mark_eV": -1.2}, "Mo 4d": {"electrons_per_atom": 5.3, "centre_eV": -2.8, "lower_mark_eV": -4.9, "upper_mark_eV": -1.0}}, "states_at_the_fermi_level_per_eV_per_atom": 0.44, "mean_states_per_eV_per_atom_in_ranges_from_the_fermi_level": {"−1.5 to 0 eV": 0.71, "−0.3 to 0 eV": 0.42, "0 to 0.3 eV": 0.5, "0 to 1.5 eV": 0.65}, "shares_at_the_fermi_level_percent": {"Mo 4d": 56, "W 5d": 21, "Ta 5d": 7, "the rest": 16}, "states_at_the_fermi_level_per_eV_per_atom_of_its_element": {"Ta 5d": 0.23, "W 5d": 0.25, "Mo 4d": 0.49}}, "ground_state": {"method": "r²SCAN", "program": "our DFT code", "energy_above_hull_meV_per_atom": 1, "magnetic_order": "none"}, "notes_on_the_results": {"notes": ["Within 1.5 eV of the Fermi level the density of states, per eV and atom and averaged over about 0.1 eV, is highest (1.50) at the lower end of that range. Within 1.5 eV of the Fermi level it is lowest (0.37) at +0.40 eV."]}, "run_times": {"this_property": ["Our DFT code, r²SCAN single point with density of states (8 atoms, 352 k-points, 2,520-point k-mesh for the density of states): 17 s on 16 vCPUs (AMD EPYC)."]}}